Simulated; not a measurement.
{"formula": "Ba2TeSe2", "space_group": "I4/mmm", "property": "doping limits", "method": {"name": "r²SCAN+rVV10 supercells of the charged native defects, at one k-point, corrected for their size, and set against HSE06's band edges", "program": "VASP 6.6.1, with our DFT code for the band edges and the permittivity, and pydefect 0.10.1 for the correction", "known_error": "Where two crystals' limits differed by 0.75 eV or more, the one with the lower value had reached the higher measured carrier density in 26 of 26 p-type pairs, mostly against three oxides, and 36 of 47 n-type ones, and in wide gaps the limits can be too hopeful by 0.7 eV or more."}, "notes": ["The limits are from vacancies of Ba, Te and Se; the vacancy of a whole TeSe₂ group; interstitial Ba, Te and Se; the antisites Ba on Te, Ba on Se, Te on Ba, Te on Se, Se on Ba and Se on Te. Net charges are in brackets, with any spin. The elements' usual charges are no guide here, so each is taken with its electrons paired at growing charges of both signs, up to one that is too great for it, and beyond 4 only as far as its ions' full charges lead. One that involves only Ba keeps its usual charge, though. Unpaired electrons are tried where one of those states has a level for them. A listed state needn't be the defect's stable one anywhere in the gap, and at a high charge may include carriers that the host traps beside it. A defect that rebuilds its bonds in a way that wasn't calculated may cost less, which would make a limit too hopeful. No group was calculated as an interstitial. The supercell has 50 atoms, and its images lie 11.0 Å apart. There, at one mean-value k-point, away from Γ, VASP relaxed 138 defect structures with PBEsol, and then, with r²SCAN+rVV10, each defect's best at each charge that it held. A relaxation stops, often at its first step in the second functional, once it is predicted to gain under 4 meV more in the first or 8 meV in the second, and that gain is counted. One that runs out of steps may have up to 50 meV left. The size correction (after Kumagai and Oba) uses a static permittivity of 12 to 27 by axis.", "A limit is the Fermi level at which the first of these native defects costs nothing, and says nothing of whether a dopant dissolves or is shallow.", "The remaining notes are on the crystal's structure and ground state.", "The gap in r²SCAN+rVV10 is typically 20 to 30% too narrow, by our tests."], "values": {"host_band_gap_eV": 1.97, "p_type_limit_above_valence_band_eV": -0.03, "n_type_limit_below_conduction_band_eV": 0.64, "growth_for_these_limits": "the best for each doping"}, "structure": {"cell": {"a": 4.527, "c": 16.624}, "sites": [["Ba", "4e", 0, 0, 0.3676], ["Te", "2a", 0, 0, 0], ["Se", "4e", 0, 0, 0.1709]], "relaxed_in": "r²SCAN+rVV10", "starting_structure": "a calculated one from the Alexandria database"}, "ground_state": {"method": "r²SCAN+rVV10", "program": "our DFT code", "energy_above_hull_meV_per_atom": 30, "magnetic_order": "none"}, "notes_on_the_results": {"notes": ["Aligned by the mean electrostatic potential, HSE06's valence-band top lies 0.29 eV below r²SCAN+rVV10's, and its conduction-band bottom 0.19 eV above r²SCAN+rVV10's, whose gap is 1.49 eV with the supercell's settings. These values leave out spin–orbit coupling, which narrows the ground state's gap by 0.09 eV. The chemical potentials are bounded by the crystal's competing phases, calculated in our DFT code with r²SCAN+rVV10 at 0 K. Any lower form of its own formula is ignored. These energies put the crystal 30 meV per atom above its competing phases of other formulas, so it is taken as level with them, which narrows the chemical potentials' range or fixes them.", "p-type limit: −0.03 eV, counted from the valence-band top into the gap, and so inside the band. Only with the Fermi level there would Te on Ba (2+) cost nothing. By HSE06's edges that is too near the edge to tell whether p-type doping is hindered. This is with chemical potentials, counted from the elements at 0 K, of −4.34 eV for Ba, 0.00 eV for Te and −0.45 eV for Se, in equilibrium with elemental Te, solid BaSe from the Materials Project and solid BaTe₃ from the Materials Project.", "In that growth, with the Fermi level at the valence-band top, the formation energies, in the order in which the donors would pin it, are 0.07 eV for Te on Ba (2+), 0.83 eV for interstitial Te (2+), 0.83 eV for the Se vacancy (2+), 0.54 eV for Te on Ba (+, spin 1/2), 2.39 eV for interstitial Te (4+), 1.49 eV for Se on Ba (2+), 1.51 eV for interstitial Se (2+), 3.41 eV for the TeSe₂ vacancy (4+), 3.57 eV for Ba on Se (4+), 3.02 eV for Ba on Se (3+, spin 1/2), 1.03 eV for the Se vacancy (+, spin 1/2), 2.71 eV for Ba on Se (2+), 4.06 eV for the TeSe₂ vacancy (3+, spin 1/2), 2.74 eV for Ba on Te (2+), 1.69 eV for interstitial Se (+, spin 1/2), 2.03 eV for Se on Ba (+, spin 1/2), 4.21 eV for interstitial Ba (2+), 5.33 eV for the TeSe₂ vacancy (2+) and 4.13 eV for interstitial Ba (+, spin 1/2). Where a defect costs more at a greater charge, by these energies it never takes that charge with the Fermi level in the gap. Te on Ba (2+) has 5 Se at 2.55 to 2.87 Å, where Ba had 5 Se at 3.27 Å and 4 Te at 3.88 Å (of which 4 Te are now 4.19 to 4.22 Å away), and lies 0.6 Å off the site.", "n-type limit: 0.64 eV, counted from the conduction-band bottom into the gap. With the Fermi level there, the Ba vacancy (2−) costs nothing. This is in the same growth.", "In that growth, with the Fermi level at the conduction-band bottom, the formation energies, in the order in which the acceptors would pin it, are −1.29 eV for the Ba vacancy (2−), −0.86 eV for interstitial Se (2−), −0.67 eV for Se on Ba (2−), −0.76 eV for interstitial Se (3−, spin 1/2), −0.82 eV for Te on Ba (4−), −0.40 eV for interstitial Te (2−), −0.51 eV for Te on Ba (3−, spin 1/2), −0.17 eV for interstitial Se (−, spin 1/2), −0.64 eV for interstitial Se (4−), −0.28 eV for Te on Ba (2−), −1.11 eV for Se on Te (8−), −0.56 eV for Se on Ba (4−), −0.33 eV for Se on Ba (3−, spin 1/2), −0.33 eV for interstitial Te (3−, spin 1/2), −0.32 eV for interstitial Te (4−), −0.11 eV for Se on Te (2−), −0.16 eV for Se on Te (4−), −0.12 eV for Se on Te (5−, spin 1/2), −0.04 eV for interstitial Se (5−, spin 1/2), 0.03 eV for Se on Te (6−), 0.14 eV for Se on Te (3−, spin 1/2), 0.40 eV for interstitial Te (−, spin 1/2), 0.41 eV for Se on Te (−, spin 1/2), 0.61 eV for Te on Ba (−, spin 1/2), 0.77 eV for Se on Ba (−, spin 1/2), 3.87 eV for Ba on Se (3−, spin 1/2), 4.03 eV for Ba on Se (2−), 4.08 eV for Ba on Te (−, spin 1/2) and 4.67 eV for Ba on Se (−, spin 1/2). Where a defect costs more at a greater charge, by these energies it never takes that charge with the Fermi level in the gap. For the TeSe₂ vacancy (2−), the TeSe₂ vacancy (4−), the TeSe₂ vacancy (3−) and Ba on Se (4−) there is only a rough estimate from PBEsol, by which each would pin the Fermi level later. Around the Ba vacancy (2−), its 5 nearest Se (at first 3.27 Å away) move about 0.1 Å outwards, and its 4 nearest Te (at first 3.88 Å away) move by under 0.05 Å on average.", "The Te vacancy (2+), the Te vacancy (+), the Se vacancy (4+), the Se vacancy (3+), interstitial Te (6+), interstitial Te (+), interstitial Te (3+), interstitial Te (5+), interstitial Se (4+), interstitial Se (3+), Ba on Te (4+), Ba on Te (3+), Te on Ba (4+), Te on Ba (3+), Te on Se (2+), Te on Se (+), Se on Ba (4+), Se on Ba (3+), Se on Te (2+) and Se on Te (+) are left out, since each doesn't hold that charge here, and takes electrons from the valence band or from distant atoms. The Te vacancy (2−), the Te vacancy (−), the Se vacancy (2−), the Se vacancy (−), Ba on Te (2−), Te on Se (2−), Te on Se (−) and Se on Te (7−) are left out, since each doesn't hold that charge here, and gives electrons to the conduction band or to distant atoms. Whether a defect holds a charge was tested only in PBEsol or r²SCAN, so a state that is left out might be held with the Fermi level between r²SCAN's band edge and HSE06's. The p-type limit lies beyond r²SCAN's own band edge, so such a state could pin the Fermi level sooner. A hole or an electron in a wide orbital that is made of a band's own states is taken to move with that band's edge from r²SCAN to HSE06. The formation energies above include that change, which is 0.29 eV for Se on Ba (+, spin 1/2)."]}, "run_times": {"this_property": ["Our DFT code, r²SCAN single point, 2 runs (5 atoms): 6 s (75 k-points) and 6 s (243 k-points) on 4 vCPUs (AMD EPYC).", "Our DFT code, r²SCAN single point with band energies, 3 runs (5 atoms, 75 k-points): from 7 s (bands at 16 k-points) to 11 s (bands at 56 k-points) on 4 vCPUs (AMD EPYC), summing to 25 s.", "Our DFT code, HSE06 single point with band energies (5 atoms, 75 k-points, bands at 5 k-points): 60 s on 16 vCPUs (Intel Xeon).", "Our DFT code, r²SCAN single point with band energies (5 atoms, 147 k-points, bands at 4 k-points): 6 s on 4 vCPUs (Intel Xeon).", "Our DFT code, r²SCAN DFPT Γ-point phonons, permittivity and Born charges with their ground state (5 atoms, 100 k-points, 600-point k-mesh for the density and further k-points of its own for the field's response): 98 s on 4 vCPUs (Intel Xeon).", "pydefect, finite-size charge corrections, 187 runs: 2 to 4 s each on 4 vCPUs, summing to 8.5 min.", "Its runs, timed or not, include those on the perfect crystal, and any on an element, but not those behind its hull of competing phases."]}}